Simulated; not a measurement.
{"material": "amorphous SiO₂/largely crystalline HfO₂ with an oxide layer of 75% Pb and 25% Cs", "family": "dipole layers between amorphous silica and largely crystalline hafnia", "design": {"dopant": "Cs", "codopant": "Pb", "share": 75}, "added_cations_1e14_per_cm2": {"Cs": 1.81, "Pb": 5.44}, "method": "Learned potentials made this structure. NEP89 quenched the two films, and PET-MAD relaxed them, and then, with every mass set to 25 u, melted the middle of the stack at 5000 K, held it at 3200 K for 4.5 ps, cooled it to 1400 K in 9 ps and then to 100 K, and relaxed it. r²SCAN at 500 eV (PAW, Γ point, dipole correction) then relaxed it for up to 12 steps, towards 0.12 eV/Å. Atoms tagged 0 stayed where the potentials put them, and those tagged 2 moved as one body. The undoped stacks' and crystalline oxides' values were calculated beforehand in the DFT code, with the same PAW files. A threshold shift is the vacuum step of a blank, which is the same stack with a layer of HfO₂, less this stack's.", "check_against_measurements": "This method missed its check: for six elements, differences between mean shifts were 0.32 V off, where 0.25 was allowed and predicting no change gives 0.44. That supports a large change's direction, and not its size. The other quantities are unchecked. No measured shift was compared for Cs. No measured shift was compared for Pb.", "limits": "There is no silicon channel, gate metal or fixed charge, and the layer was put at the interface by hand. The potentials have no explicit long-range electrostatics. PET-MAD's energies favour large dipoles more than r²SCAN's do, so it probably exaggerates differences between layers. The slab's free faces can set its gap. The melt's height is fixed by an assumed volume for each oxide, which the added thickness mostly repeats.", "note": "This is one small glass. Its step scatters from glass to glass by 0.6 to 1.2 V, depending on the layer, so only the mean of many is a prediction. A state's shares are as the DFT code divides it among the atoms, and another division would give other shares.", "zero_of_the_shifts": "The blank only adds HfO₂ to HfO₂, which should shift nothing, yet its vacuum step lies 0.26 ± 0.05 V from that of the stack with no layer, for an unknown cause. So the zero of these shifts is unsure by about that much, and those from the blank were mostly more negative than the measured ones.", "threshold_shift_of_all_cells_V": {"mean": -1.32, "standard_error": 0.08, "cells": 127, "mean_from_the_stack_with_no_layer": -1.052}, "r2SCAN": {"vacuum_step_hafnia_less_silica_eV": 0.326, "slab_gap_eV": 3.081, "highest_filled_state_shares": {"O": 0.93, "Si": 0.0, "Hf": 0.04, "Cs": 0.0, "Pb": 0.03}, "lowest_empty_state_shares": {"O": 0.36, "Si": 0.01, "Hf": 0.04, "Cs": 0.03, "Pb": 0.55}, "threshold_shift_V": -2.18, "largest_force_left_eV_per_angstrom": 0.095, "dopants": {"Cs": {"effective_coordination_number": 5.31, "oxygen_bond_angstrom": 3.158, "share_of_its_oxygens_on_Si": 0.62, "share_of_its_oxygens_on_Hf": 0.54}, "Pb": {"effective_coordination_number": 3.7, "oxygen_bond_angstrom": 2.333, "share_of_its_oxygens_on_Si": 0.33, "share_of_its_oxygens_on_Hf": 0.72}}, "Si_O_Si_bridges": 44, "oxygens_on_one_Si": 8, "O_O_bonds": 0}, "structure_from_the_learned_potentials": {"cell_angstrom": [10.5, 10.5, 30.0], "elements": "O O O O O O O O O O Si O O Si O Si O Si Si Si O O Si O Si Si O O O O O O O O O Si Si Si Si O O O O Si Si Si Si O O O O O O Si O Si Si Si O Si Si O O O Si O O O O O O O Hf O O Hf O O O Hf Hf O Hf O Hf Hf Hf Hf O Hf O O Hf O O O Hf Hf Hf O O O O O O O O O O O O Hf Hf O Hf Hf O O O Hf O O Hf O O O O O Hf O O O O O O Hf O O Hf O O O O Hf Cs O O O Pb O O O Pb Pb Pb Pb Cs O Pb", "tags": "000000101001100110010111001110000001011111110011010100101011101010111111111211222211112211212122112222211112221211221211111121212122122122112222111111111111111", "positions_angstrom": [[5.554, 1.892, 6.314], [6.562, 4.452, 5.806], [10.26, 9.547, 7.752], [0.335, 1.472, 8.87], [4.855, 10.169, 7.679], [3.696, 0.195, 5.338], [9.244, 4.555, 11.38], [0.95, 10.071, 5.425], [3.518, 7.656, 13.942], [6.982, 8.707, 7.78], [5.445, 3.518, 6.608], [5.65, 10.381, 16.046], [4.676, 0.948, 11.572], [2.313, 3.588, 6.242], [0.058, 5.784, 8.017], [3.605, 7.013, 9.757], [6.038, 6.576, 18.686], [0.138, 5.9, 6.403], [1.889, 1.726, 8.474], [4.461, 7.711, 12.659], [4.656, 7.613, 8.584], [2.029, 7.107, 9.269], [5.868, 8.901, 16.701], [7.525, 3.41, 9.766], [2.177, 0.62, 5.798], [10.296, 10.442, 9.08], [6.864, 4.163, 12.31], [2.02, 0.772, 12.022], [8.554, 2.128, 11.783], [8.821, 9.131, 5.721], [3.919, 3.954, 6.15], [5.776, 3.847, 8.198], [0.394, 7.495, 6.053], [2.238, 0.575, 7.406], [6.264, 9.827, 5.538], [5.69, 10.154, 11.531], [7.304, 8.705, 6.166], [3.206, 1.575, 11.221], [0.738, 6.105, 9.449], [8.136, 6.572, 12.498], [8.854, 0.153, 9.838], [3.826, 5.43, 10.166], [3.767, 7.807, 11.16], [2.668, 4.69, 11.12], [7.601, 5.665, 6.248], [6.919, 4.729, 9.002], [8.634, 0.555, 11.399], [5.284, 9.121, 12.691], [7.612, 5.646, 7.871], [2.336, 5.413, 12.493], [9.173, 5.46, 5.802], [9.938, 0.112, 12.257], [2.057, 3.175, 7.79], [10.387, 9.056, 6.209], [0.79, 9.762, 10.183], [5.102, 0.3, 6.194], [6.838, 5.672, 13.076], [5.566, 8.991, 8.544], [1.317, 4.757, 10.165], [0.925, 10.03, 11.791], [7.985, 3.532, 11.3], [7.103, 7.134, 5.711], [5.503, 6.456, 12.661], [1.957, 2.213, 5.376], [8.691, 6.063, 11.033], [1.336, 4.87, 5.892], [5.768, 9.522, 10.048], [7.265, 5.869, 10.201], [3.133, 3.166, 11.532], [9.98, 6.768, 10.341], [2.946, 1.463, 9.645], [7.221, 0.017, 11.931], [6.892, 1.19, 16.899], [8.403, 1.702, 21.072], [9.482, 4.717, 18.701], [1.386, 7.247, 23.13], [3.111, 9.519, 19.058], [6.542, 9.189, 18.223], [8.386, 5.881, 24.605], [10.136, 4.582, 24.234], [4.888, 1.998, 23.133], [4.888, 5.878, 24.602], [9.976, 5.816, 20.455], [8.466, 9.811, 20.147], [8.956, 8.978, 18.306], [4.782, 8.231, 19.287], [6.634, 9.831, 24.232], [6.639, 4.585, 24.232], [5.386, 2.654, 17.076], [6.761, 0.333, 20.587], [6.635, 8.358, 22.84], [4.843, 4.426, 20.762], [1.385, 1.996, 23.134], [1.384, 9.724, 20.946], [1.385, 8.687, 24.655], [8.384, 0.629, 24.609], [3.147, 0.502, 20.505], [10.288, 0.552, 20.488], [10.134, 9.832, 24.233], [3.137, 3.108, 22.848], [10.136, 3.108, 22.846], [8.383, 8.688, 24.652], [4.89, 3.438, 24.659], [6.721, 7.946, 15.746], [1.437, 1.714, 20.99], [5.097, 9.726, 20.597], [1.303, 4.583, 20.222], [4.883, 0.629, 24.604], [10.136, 8.358, 22.842], [3.136, 8.359, 22.842], [8.512, 10.359, 16.829], [8.386, 7.246, 23.127], [3.096, 5.514, 20.477], [8.234, 6.926, 20.937], [4.885, 7.247, 23.128], [3.137, 4.582, 24.235], [1.384, 6.959, 21.043], [1.387, 5.877, 24.603], [8.398, 4.439, 21.013], [6.586, 5.615, 20.535], [9.993, 1.954, 19.044], [3.046, 6.987, 19.034], [1.45, 8.35, 19.54], [4.895, 7.01, 20.969], [8.387, 3.439, 24.659], [6.899, 1.565, 18.948], [10.133, 5.829, 22.647], [0.209, 9.861, 18.672], [8.386, 1.996, 23.134], [6.716, 4.131, 19.032], [1.385, 3.436, 24.662], [3.128, 0.58, 22.648], [6.93, 5.25, 14.62], [3.136, 5.831, 22.648], [10.132, 0.58, 22.649], [4.919, 2.992, 19.16], [4.886, 8.686, 24.656], [6.633, 0.58, 22.648], [8.417, 3.146, 19.544], [4.983, 1.733, 20.914], [1.383, 0.628, 24.607], [6.638, 5.83, 22.645], [6.639, 3.109, 22.845], [3.134, 9.834, 24.233], [10.363, 3.024, 14.004], [9.227, 7.698, 16.704], [1.237, 8.786, 12.687], [3.578, 4.458, 18.626], [4.5, 5.847, 17.082], [4.46, 8.212, 17.114], [10.16, 7.397, 19.137], [7.59, 2.281, 15.439], [5.739, 3.23, 14.784], [8.558, 8.93, 14.976], [1.497, 6.937, 13.81], [1.343, 3.244, 18.44], [2.653, 10.247, 16.069], [3.248, 1.782, 18.961], [8.019, 5.818, 17.004]]}, "structure_after_r2SCAN": {"cell_angstrom": [10.5, 10.5, 30.0], "elements": "O O O O O O O O O O Si O O Si O Si O Si Si Si O O Si O Si Si O O O O O O O O O Si Si Si Si O O O O Si Si Si Si O O O O O O Si O Si Si Si O Si Si O O O Si O O O O O O O Hf O O Hf O O O Hf Hf O Hf O Hf Hf Hf Hf O Hf O O Hf O O O Hf Hf Hf O O O O O O O O O O O O Hf Hf O Hf Hf O O O Hf O O Hf O O O O O Hf O O O O O O Hf O O Hf O O O O Hf Cs O O O Pb O O O Pb Pb Pb Pb Cs O Pb", "tags": "000000101001100110010111001110000001011111110011010100101011101010111111111211222211112211212122112222211112221211221211111121212122122122112222111111111111111", "positions_angstrom": [[5.554, 1.892, 6.314], [6.562, 4.452, 5.806], [10.26, 9.547, 7.752], [0.335, 1.472, 8.87], [4.855, 10.169, 7.679], [3.696, 0.195, 5.338], [9.315, 4.594, 11.291], [0.95, 10.071, 5.425], [3.634, 7.621, 13.925], [6.982, 8.707, 7.78], [5.445, 3.518, 6.608], [6.336, 10.508, 15.607], [4.674, 0.957, 11.554], [2.313, 3.588, 6.242], [0.058, 5.784, 8.017], [3.609, 7.01, 9.747], [6.713, 6.722, 18.289], [0.138, 5.9, 6.403], [1.889, 1.726, 8.474], [4.527, 7.709, 12.61], [4.656, 7.613, 8.584], [2.042, 7.117, 9.245], [6.463, 9.026, 16.281], [7.562, 3.418, 9.74], [2.177, 0.62, 5.798], [10.296, 10.442, 9.08], [6.972, 4.175, 12.27], [2.028, 0.76, 11.997], [8.696, 2.153, 11.71], [8.821, 9.131, 5.721], [3.919, 3.954, 6.15], [5.776, 3.847, 8.198], [0.394, 7.495, 6.053], [2.238, 0.575, 7.406], [6.264, 9.827, 5.538], [5.713, 10.189, 11.511], [7.304, 8.705, 6.166], [3.209, 1.577, 11.206], [0.746, 6.129, 9.443], [8.187, 6.576, 12.481], [8.851, 0.135, 9.819], [3.837, 5.426, 10.143], [3.772, 7.81, 11.143], [2.681, 4.697, 11.106], [7.601, 5.665, 6.248], [6.919, 4.729, 9.002], [8.665, 0.575, 11.375], [5.33, 9.128, 12.644], [7.612, 5.646, 7.871], [2.373, 5.424, 12.477], [9.173, 5.46, 5.802], [9.959, 0.069, 12.211], [2.057, 3.175, 7.79], [10.387, 9.056, 6.209], [0.814, 9.754, 10.151], [5.102, 0.3, 6.194], [6.873, 5.682, 13.04], [5.566, 8.991, 8.544], [1.33, 4.783, 10.156], [0.955, 10.002, 11.759], [8.085, 3.546, 11.259], [7.103, 7.134, 5.711], [5.563, 6.46, 12.537], [1.957, 2.213, 5.376], [8.714, 6.092, 11.003], [1.336, 4.87, 5.892], [5.792, 9.544, 10.033], [7.279, 5.88, 10.184], [3.115, 3.164, 11.516], [9.992, 6.822, 10.31], [2.954, 1.463, 9.63], [7.224, 0.121, 11.904], [7.584, 1.225, 16.602], [9.114, 1.855, 20.732], [10.156, 4.864, 18.368], [2.083, 7.403, 22.788], [3.811, 9.67, 18.767], [7.189, 9.346, 17.772], [9.083, 6.037, 24.264], [10.833, 4.738, 23.893], [5.585, 2.154, 22.791], [5.585, 6.034, 24.26], [10.662, 5.959, 20.106], [9.139, 9.959, 19.787], [9.65, 9.086, 17.989], [5.49, 8.392, 18.922], [7.331, 9.987, 23.89], [7.336, 4.741, 23.891], [5.961, 2.638, 16.828], [7.463, 0.502, 20.27], [7.332, 8.514, 22.498], [5.545, 4.581, 20.45], [2.082, 2.152, 22.793], [2.054, 9.878, 20.615], [2.082, 8.843, 24.314], [9.081, 0.785, 24.268], [3.822, 0.659, 20.19], [10.973, 0.704, 20.144], [10.831, 9.988, 23.891], [3.834, 3.264, 22.507], [10.833, 3.264, 22.505], [9.08, 8.844, 24.31], [5.586, 3.594, 24.318], [7.233, 8.004, 15.326], [2.114, 1.87, 20.644], [5.844, 9.862, 20.224], [1.987, 4.736, 19.896], [5.58, 0.785, 24.263], [10.833, 8.514, 22.501], [3.833, 8.515, 22.501], [9.23, 10.484, 16.482], [9.082, 7.402, 22.786], [3.797, 5.673, 20.15], [8.91, 7.081, 20.558], [5.582, 7.403, 22.787], [3.834, 4.738, 23.893], [2.103, 7.111, 20.697], [2.084, 6.033, 24.262], [9.082, 4.587, 20.676], [7.268, 5.767, 20.194], [10.684, 2.109, 18.695], [3.733, 7.129, 18.656], [2.145, 8.504, 19.214], [5.574, 7.166, 20.601], [9.084, 3.595, 24.318], [7.62, 1.706, 18.614], [10.83, 5.985, 22.306], [0.903, 9.994, 18.317], [9.083, 2.152, 22.793], [7.394, 4.277, 18.675], [2.082, 3.592, 24.321], [3.825, 0.736, 22.307], [6.849, 5.246, 14.578], [3.833, 5.987, 22.307], [10.829, 0.736, 22.308], [5.583, 3.137, 18.842], [5.582, 8.842, 24.314], [7.33, 0.736, 22.307], [9.101, 3.294, 19.207], [5.672, 1.876, 20.572], [2.08, 0.784, 24.265], [7.335, 5.986, 22.304], [7.336, 3.265, 22.504], [3.831, 9.99, 23.892], [10.696, 2.886, 13.933], [9.711, 7.752, 16.446], [1.289, 8.752, 12.638], [4.257, 4.6, 18.332], [4.87, 6.095, 16.693], [5.044, 8.434, 16.766], [10.876, 7.541, 18.799], [8.11, 2.404, 15.147], [6.057, 3.06, 14.611], [9.133, 8.944, 14.674], [1.603, 6.941, 13.848], [2.015, 3.425, 18.123], [3.307, 10.757, 16.063], [3.887, 1.943, 18.66], [8.451, 5.864, 16.739]]}, "run_times": ["melt and quench of 2 cells with the learned potential PET-MAD, 64 runs (159 atoms): 3,173 to 6,071 s each on 4 vCPUs (AMD EPYC).", "r²SCAN relaxation, 127 runs (159 atoms): 117 to 1,198 s each on 16 vCPUs (AMD EPYC, Intel Xeon).", "HSE06 single point, 4 runs (159 atoms): 474 to 796 s each on 16 vCPUs (AMD EPYC, Intel Xeon)."]}